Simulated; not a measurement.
{"formula": "Cu2BeGeS4", "space_group": "I-42m", "property": "Seebeck coefficient against doping and temperature", "of": {"carriers": "holes"}, "method": {"name": "Boltzmann equation at a constant relaxation time, on HSE06's bands with spin–orbit coupling, as our own script fitted them to its levels and r²SCAN's", "program": "The DFT code and BoltzTraP2 26.3.1", "known_error": "In our tests on 16 doped crystals with gaps under 1 eV in r²SCAN, it missed 66 measured coefficients by 20 μV/K in the median, and nine in ten by under 70."}, "notes": ["BoltzTraP2 interpolated the bands from 218 k-points that symmetry leaves distinct, and misses further points near the edges by about 1 meV.", "Each mass is that of one parabolic band with as many holes and the same conductivity or Seebeck coefficient.", "The values without an axis are for grains of all orientations side by side.", "While one sign of carrier conducts, the coefficient depends on how the relaxation time changes with energy, and not on its length. The second set of values has scattering in proportion to the density of states, which in doped crystals missed measurements by more, nearly always falling short, and sometimes had the wrong sign.", "Doping only moves the Fermi level in the static crystal's bands, which is crude at 10²¹ per cm³. Phonon drag and polarons are left out, and whether the crystal can be so doped or so heated isn't calculated.", "The remaining notes are on the crystal's structure and ground state.", "r²SCAN puts Cu's and Ag's filled d levels too high, so such a compound's gap is typically 0.6 to 1.1 eV too narrow, and can close."], "caution": "Some of these results are doubtful; see the notes after them.", "values": {"net_doping_per_cm3": [1e+18, 1e+19, 1e+20, 1e+21], "seebeck_coefficient_microvolt_per_K": {"300 K": [536, 339, 156, 49], "600 K": [632, 435, 244, 102], "900 K": [701, 503, 310, 149]}, "seebeck_coefficient_with_scattering_by_density_of_states_microvolt_per_K": {"300 K": [469, 276, 109, 11], "600 K": [566, 368, 179, 33], "900 K": [621, 424, 230, 64]}, "seebeck_coefficient_by_axis_microvolt_per_K": {"a": {"300 K": [538, 342, 158, 50], "600 K": [636, 438, 247, 106], "900 K": [707, 509, 316, 156]}, "c": {"300 K": [531, 334, 153, 45], "600 K": [626, 428, 237, 93], "900 K": [690, 492, 298, 134]}}, "conductivity_over_relaxation_time_1e18_per_ohm_m_s": {"300 K": [0.04, 0.4, 3.9, 29], "600 K": [0.035, 0.35, 3.4, 28], "900 K": [0.031, 0.31, 3.0, 25]}, "conductivity_over_relaxation_time_by_axis_1e18_per_ohm_m_s": {"a": {"300 K": [0.038, 0.38, 3.7, 29], "600 K": [0.035, 0.35, 3.4, 28], "900 K": [0.031, 0.31, 3.0, 26]}, "c": {"300 K": [0.043, 0.43, 4.1, 29], "600 K": [0.037, 0.37, 3.5, 27], "900 K": [0.031, 0.31, 3.0, 24]}}, "undoped_seebeck_coefficient_microvolt_per_K": {"900 K": -223}, "undoped_seebeck_coefficient_with_scattering_by_density_of_states_microvolt_per_K": {"900 K": -531}, "undoped_seebeck_coefficient_by_axis_microvolt_per_K": {"a": {"900 K": -373}, "c": {"900 K": 444}}, "undoped_conductivity_over_relaxation_time_1e18_per_ohm_m_s": {"900 K": 0.00074}, "undoped_conductivity_over_relaxation_time_by_axis_1e18_per_ohm_m_s": {"a": {"900 K": 0.0009}, "c": {"900 K": 0.00041}}, "undoped_carriers_of_each_sign_per_cm3": {"900 K": 9100000000000000.0}, "fermi_level_below_the_valence_band_top_eV": {"300 K": [-0.09, -0.03, 0.05, 0.22], "600 K": [-0.25, -0.13, 0.0, 0.2], "900 K": [-0.43, -0.25, -0.06, 0.17]}, "conductivity_mass_in_electron_masses": {"300 K": [0.7, 0.71, 0.73, 0.98], "600 K": [0.8, 0.8, 0.82, 1.0], "900 K": [0.92, 0.92, 0.94, 1.1]}, "seebeck_mass_in_electron_masses": {"300 K": [1.4, 1.4, 1.4, 1.6], "600 K": [1.5, 1.5, 1.5, 1.8], "900 K": [1.7, 1.7, 1.7, 2.0]}, "highest_power_factor_over_relaxation_time_1e10_W_per_m_K2_s": {"300 K": 9.5, "600 K": 29, "900 K": 57}, "doping_at_that_power_factor_per_cm3": {"300 K": 1e+20, "600 K": 1e+21, "900 K": 1e+21}, "seebeck_coefficient_at_that_power_factor_microvolt_per_K": {"300 K": 143, "600 K": 102, "900 K": 149}, "gap_of_these_bands_eV": 1.53}, "structure": {"cell": {"a": 5.072, "c": 10.663}, "sites": [["Cu", "4d", 0, 0.5, 0.25], ["Be", "2a", 0, 0, 0], ["Ge", "2b", 0, 0, 0.5], ["S", "8i", 0.2398, 0.2398, 0.1198]], "relaxed_in": "r²SCAN", "starting_structure": "a calculated one, made by putting other elements into a structure from the Materials Project or the Crystallography Open Database and relaxing it with the learned potential PET-OMat"}, "ground_state": {"method": "r²SCAN", "program": "dft", "energy_above_hull_meV_per_atom": 26, "magnetic_order": "none"}, "notes_on_the_results": {"notes": ["The bands are r²SCAN's, corrected by a fit to HSE06's own levels at 55 k-points. Near the edges the fit misses a point that is left out of it by about 2 meV, on average.", "The bands have a gap of 1.53 eV, against a gap of 0.68 eV in r²SCAN with spin–orbit coupling.", "Within 0.3 eV of their top, the valence bands have maxima at Γ (one valley, shared by 2 bands).", "The undoped values hang on the gap, and the coefficient above all on the assumption that electrons and holes have the same relaxation time. At 900 K they hold only for a perfect crystal, since a real one's defects can outnumber so few carriers. At 300 and 600 K the gap is too wide for the sums to give them.", "The highest power factor is sought among the dopings of 10¹⁷ to 10²¹ per cm³ that give the coefficient the carriers' own sign, and leave the Fermi level within 0.5 eV of the gap. At 600 and 900 K it is still rising at one of those limits."]}, "run_times": {"this_property": ["r²SCAN+SOC single point with band energies, 3 runs (8 atoms, 128 k-points): from 12 s (bands at 38 k-points) to 28 s (bands at 122 k-points) on 16 vCPUs (AMD EPYC), summing to 62 s.", "r²SCAN+SOC single point with band energies, 3 runs (8 atoms, 128 k-points): from 24 s (bands at 1 k-point) to 34 s (bands at 8 k-points) on 4 vCPUs (AMD EPYC), summing to 87 s.", "Gaussian-process model of a hybrid's correction to the bands, 3 runs: 3 s each on 4 vCPUs (AMD EPYC), summing to 9 s.", "HSE06+SOC single point with band energies, 2 runs (8 atoms, 32 k-points, light settings): 1.8 min (bands at 20 k-points) and 3.5 min (bands at 27 k-points) on 16 vCPUs (AMD EPYC).", "BoltzTraP2, band interpolation and Boltzmann transport (8 atoms, 10 bands, 218 irreducible k-points): 9 s on 4 vCPUs (AMD EPYC).", "BoltzTraP2, band interpolation and search for valleys (8 atoms, 10 bands, 218 irreducible k-points): 5 s on 4 vCPUs (AMD EPYC).", "Together these used 1.8 vCPU-hours."]}}